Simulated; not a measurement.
{"formula": "Ba2CaUO6", "space_group": "P2_1/c", "property": "Seebeck coefficient against doping and temperature", "of": {"carriers": "holes"}, "method": {"name": "Boltzmann equation at a constant relaxation time, on r²SCAN's bands with spin–orbit coupling", "program": "The DFT code and BoltzTraP2 26.3.1", "known_error": "In our only tests with gaps over 1 eV in r²SCAN, on three oxides and TiCoSb, whose gaps reach 2.2 eV, it fell short of all 14 measured coefficients, typically by a third. Our checks add no k-points between the lines that a note describes, so a value can occasionally be off by several times what they show, above all where many bands cross near an edge, as in a supercell."}, "notes": ["Each mass is that of one parabolic band with as many holes and the same conductivity or Seebeck coefficient.", "The values without an axis are for grains of all orientations side by side. In so low a symmetry the axes are the conductivity's principal ones, which are found anew at each doping and temperature.", "While one sign of carrier conducts, the coefficient depends on how the relaxation time changes with energy, and not on its length. The second set of values has scattering in proportion to the density of states, which in doped crystals missed measurements by more, nearly always falling short, and sometimes had the wrong sign.", "Doping only moves the Fermi level in the static crystal's bands, which is crude at 10²¹ per cm³. Phonon drag and polarons are left out, and whether the crystal can be so doped or so heated isn't calculated.", "The remaining notes are on the crystal's structure and ground state.", "Where empty 5f levels set the gap, that in r²SCAN can be far narrower than a hybrid functional's, and we haven't tested it against measurement.", "With spin–orbit coupling a gap in r²SCAN is usually too narrow, so it needn't be nearer the real one than the gap without."], "caution": "Some of these results are doubtful; see the notes after them.", "values": {"net_doping_per_cm3": [1e+18, 1e+19, 1e+20, 1e+21], "seebeck_coefficient_microvolt_per_K": {"300 K": [744, 546, 347, 149], "600 K": [785, 587, 388, 186], "900 K": [812, 614, 415, 215]}, "seebeck_coefficient_with_scattering_by_density_of_states_microvolt_per_K": {"300 K": [702, 504, 309, 131], "600 K": [767, 568, 370, 171], "900 K": [801, 603, 404, 206]}, "seebeck_coefficient_by_axis_microvolt_per_K": {"best conducting": {"300 K": [739, 541, 342, 142], "600 K": [779, 580, 382, 180], "900 K": [806, 608, 419, 218]}, "second": {"300 K": [751, 552, 354, 157], "600 K": [791, 593, 394, 192], "900 K": [816, 618, 409, 209]}, "third": {"300 K": [742, 544, 346, 148], "600 K": [785, 587, 388, 187], "900 K": [815, 616, 418, 218]}}, "conductivity_over_relaxation_time_1e18_per_ohm_m_s": {"300 K": [0.0071, 0.071, 0.7, 6.4], "600 K": [0.0049, 0.049, 0.48, 4.4], "900 K": [0.0035, 0.035, 0.34, 3.2]}, "conductivity_over_relaxation_time_by_axis_1e18_per_ohm_m_s": {"best conducting": {"300 K": [0.0083, 0.083, 0.82, 7.4], "600 K": [0.0054, 0.054, 0.53, 4.8], "900 K": [0.0038, 0.038, 0.37, 3.5]}, "second": {"300 K": [0.0071, 0.071, 0.7, 6.6], "600 K": [0.0051, 0.051, 0.51, 4.7], "900 K": [0.0037, 0.037, 0.37, 3.4]}, "third": {"300 K": [0.006, 0.06, 0.59, 5.4], "600 K": [0.004, 0.04, 0.4, 3.7], "900 K": [0.0029, 0.029, 0.29, 2.7]}}, "fermi_level_below_the_valence_band_top_eV": {"300 K": [-0.16, -0.1, -0.04, 0.03], "600 K": [-0.38, -0.26, -0.14, -0.01], "900 K": [-0.62, -0.44, -0.26, -0.07]}, "conductivity_mass_in_electron_masses": {"300 K": [4.0, 4.0, 4.0, 4.4], "600 K": [5.8, 5.8, 5.9, 6.4], "900 K": [8.1, 8.1, 8.2, 8.9]}, "seebeck_mass_in_electron_masses": {"300 K": [7.0, 7.0, 6.9, 6.0], "600 K": [4.8, 4.8, 4.7, 4.3], "900 K": [3.9, 3.9, 3.9, 3.6]}, "highest_power_factor_over_relaxation_time_1e10_W_per_m_K2_s": {"300 K": 15, "600 K": 15, "900 K": 15}, "doping_at_that_power_factor_per_cm3": {"300 K": 7e+20, "600 K": 9e+20, "900 K": 1e+21}, "seebeck_coefficient_at_that_power_factor_microvolt_per_K": {"300 K": 186, "600 K": 197, "900 K": 215}, "gap_of_these_bands_eV": 2.15}, "structure": {"cell": {"a": 6.17, "b": 6.131, "c": 10.623, "beta": 125.37}, "sites": [["Ba", "4e", 0.2552, 0.0179, 0.7496], ["Ca", "2a", 0, 0, 0], ["U", "2d", 0.5, 0, 0.5], ["O", "4e", 0.1937, 0.012, 0.2649], ["O", "4e", 0.2792, 0.7141, 0.0367], ["O", "4e", 0.3271, 0.2402, 0.0396]], "relaxed_in": "r²SCAN", "starting_structure": "a calculated one from the Materials Project"}, "ground_state": {"method": "r²SCAN", "program": "dft", "energy_above_hull_meV_per_atom": 0, "magnetic_order": "none"}, "notes_on_the_results": {"notes": ["Those differ slightly, which adds to the error of any difference between the runs, and can by itself fail a check.", "The bands have a gap of 2.15 eV, against a gap of 2.45 eV without spin–orbit coupling. r²SCAN puts empty f bands too low and filled ones too high, so these results would be unreliable if the narrow f bands of U lay near a band edge, which this calculation doesn't tell.", "Within 0.3 eV of their top, the valence bands have maxima at the zone-boundary point k = (0.5, 0.5, −0.5) (one valley), at Γ (one valley, 0.01 eV lower), at the zone-boundary point k = (0.5, 0.5, 0) (one valley, 0.04 eV lower), at the zone-boundary point k = (0.5, 0.5, −0.5) (one valley, shared by 2 bands, 0.24 eV lower) and further off at other points. Here k is in the reciprocal axes of the conventional cell. Valleys with a barrier of under 15 meV between them count as one. Where two bands cross, the interpolation can make the crossing look like a valley.", "The sums count the calculated bands' states within 1.2 eV of the band edges, with BoltzTraP2's limit on the Fermi function's argument (fd._FD_XMAX) set to 60. For the second set, our script finds the mean squared velocity at each energy in bins of 0.005 meV, on up to eight randomly shifted k-meshes.", "BoltzTraP2 interpolated the bands from 456 k-points that symmetry leaves distinct, and misses further points near the edges by about 1 meV. The crystal's lattice planes lie up to 8.7 Å apart, so each k-point near a band edge was put on a line of 12 across the zone, at right angles to those planes. As a check, the sums were repeated with lines of half as many, and with a Fourier series that is smoother from one line to the next, each time with other random shifts. That changes the given tables of Seebeck coefficients and conductivities by 1% or less, with a coefficient's size taken as at least 86 μV/K and at most 500.", "The highest power factor is sought among the dopings of 10¹⁷ to 10²¹ per cm³ that give the coefficient the carriers' own sign, and leave the Fermi level within 0.5 eV of the gap. At 900 K it is still rising at one of those limits."]}, "run_times": {"this_property": ["r²SCAN+SOC single point with band energies, 2 runs (20 atoms, 36 k-points): 38 s (bands at 40 k-points) and 61 s (bands at 114 k-points) on 16 vCPUs.", "r²SCAN+SOC single point with band energies, 2 runs (20 atoms, 36 k-points, bands at 172 k-points): 9.4 to 13 min each on 16 vCPUs (Intel Xeon).", "BoltzTraP2, band interpolation and Boltzmann transport, 3 runs (20 atoms, 18 bands): from 13 s (230 irreducible k-points) to 15 s (456 irreducible k-points) on 4 vCPUs (AMD EPYC), summing to 43 s.", "BoltzTraP2, band interpolation and search for valleys (20 atoms, 18 bands, 118 irreducible k-points): 3 s on 4 vCPUs (AMD EPYC).", "Together these used 6.4 vCPU-hours."]}}